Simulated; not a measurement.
{"formula": "C19H18OS", "space_group": "P-1", "property": "relaxed structure and formation energy", "method": {"name": "r²SCAN+rVV10", "program": "dft", "known_error": "On molecular and organic crystals with hydrogen in our tests, none with a Hubbard U, it put 14 formation energies 0.1 eV per atom below their measured enthalpies, and made volumes 5% too small, on average. Its competing phases and elements may have used any of our builds. Put on one zero, their energies agreed within 0.13 meV per atom in nine of ten, but about one magnetic run in fifty ended in another state."}, "notes": ["The hull is built from a list of measured and predicted phases of these elements, in the same method. Most of those were relaxed by a learned potential and then loosely by DFT, which in a few left the potential's cell as it was.", "The formation energy leaves out zero-point energy, which matters with so much hydrogen.", "The cohesive energy is relative to free atoms, and not to free molecules.", "An organic compound can lie far above the hull and still keep, since its bonds change only over high barriers.", "The groups are judged by their atoms' distances, and leave out bonds to metals.", "A label such as C1 counts that element's sites, in the structure's order.", "The formation energy is relative to graphite, H₂ molecules, O₂ molecules and orthorhombic S₈.", "Our list of phases has no other structure of this formula, so none was compared.", "In a crystal of molecules, the gap in r²SCAN+rVV10 was typically 35 to 45% narrower than by G₀W₀ in our tests."], "values": {"formation_energy_eV_per_atom": -0.065, "energy_above_hull_meV_per_atom": 150, "cohesive_energy_eV_per_atom": 5.05, "band_gap_eV": 2.46, "gap_is_direct": false, "least_direct_gap_eV": 2.52, "density_g_per_cm3": 1.36, "volume_Å3_per_atom": 9.22, "magnetic_order": "none", "covalent_groups_of_non_metals_per_formula_unit": {"C19H18OS": 1}, "dimensions_of_bonding": 0, "is_polar": false, "nearest_neighbours_Å": {"C–H": 1.08, "C–O": 1.36, "C–C": 1.37, "C–S": 1.74}, "neighbours": {"C1, C6, C10, C11, C14, C15, C16, C17 and C18": "1 H at 1.08 to 1.09 Å and 2 C at 1.37 to 1.42 Å (C–C–C 107 to 121°)", "C2 and C5": "1 O at 1.36 to 1.37 Å and 2 C at 1.37 to 1.44 Å", "C3": "3 H at 1.09 Å and 1 S at 1.80 Å", "C4": "2 C at 1.38 and 1.42 Å (107° apart) and 1 S at 1.74 Å", "C7 and C9": "3 H at 1.09 to 1.10 Å and 1 C at 1.50 Å", "C8, C12, C13 and C19": "3 C at 1.39 to 1.50 Å", "H1, H2, H3, H4, H5, H6, H7, H8, H9, H10, H11, H12, H13, H14, H15, H16, H17 and H18": "1 C at 1.08 to 1.10 Å", "O": "2 C at 1.36 and 1.37 Å (108° apart)", "S": "2 C at 1.74 and 1.80 Å (100° apart)"}, "lowest_mixture_of_other_formulas": [{"formula": "CH4", "space_group": "I-43m", "share_of_atoms": 0.513, "formation_energy_eV_per_atom": -0.258, "structure_is_from": "the Materials Project"}, {"formula": "C", "share_of_atoms": 0.385}, {"formula": "H2O", "space_group": "R-3", "share_of_atoms": 0.077, "formation_energy_eV_per_atom": -1.067, "structure_is_from": "the Materials Project"}, {"formula": "S", "share_of_atoms": 0.026}], "energy_above_that_mixture_meV_per_atom": 150}, "structure": {"cell": {"a": 5.493, "b": 10.176, "c": 13.783, "alpha": 109.77, "beta": 96.11, "gamma": 91.31}, "sites": [["C", "2i", 0.009, 0.1058, 0.4056], ["C", "2i", 0.0703, 0.0022, 0.6843], ["C", "2i", 0.1603, 0.3949, 0.5655], ["C", "2i", 0.1926, 0.1869, 0.3813], ["C", "2i", 0.2154, 0.1223, 0.2774], ["C", "2i", 0.2289, 0.2431, 0.7915], ["C", "2i", 0.2286, 0.7323, 0.0077], ["C", "2i", 0.2478, 0.1192, 0.7087], ["C", "2i", 0.2475, 0.5234, 0.2325], ["C", "2i", 0.2691, 0.1172, 0.1007], ["C", "2i", 0.2806, 0.7347, 0.8286], ["C", "2i", 0.3588, 0.1559, 0.2062], ["C", "2i", 0.371, 0.7714, 0.9335], ["C", "2i", 0.3934, 0.3571, 0.8107], ["C", "2i", 0.4021, 0.1529, 0.0324], ["C", "2i", 0.3959, 0.774, 0.3311], ["C", "2i", 0.4119, 0.7704, 0.7596], ["C", "2i", 0.4402, 0.1118, 0.6481], ["C", "2i", 0.4178, 0.6484, 0.2504], ["H", "2i", -0.0264, 0.4054, 0.5342], ["H", "2i", 0.0551, 0.8762, 0.5201], ["H", "2i", 0.0324, 0.7195, 0.981], ["H", "2i", 0.0806, 0.2504, 0.8386], ["H", "2i", 0.0561, 0.5491, 0.2242], ["H", "2i", 0.0921, 0.06, 0.0736], ["H", "2i", 0.1013, 0.68, 0.8007], ["H", "2i", 0.1616, 0.3224, 0.6082], ["H", "2i", 0.2394, 0.4965, 0.6182], ["H", "2i", 0.2843, 0.6336, 0.016], ["H", "2i", 0.2598, 0.8113, 0.0853], ["H", "2i", 0.2724, 0.4859, 0.2985], ["H", "2i", 0.2482, 0.7812, 0.3786], ["H", "2i", 0.2801, 0.437, 0.1633], ["H", "2i", 0.3307, 0.1199, 0.9507], ["H", "2i", 0.3322, 0.7456, 0.6796], ["H", "2i", 0.3733, 0.4536, 0.8737], ["H", "2i", 0.4624, 0.0149, 0.586], ["O", "2i", 0.0548, 0.0067, 0.2378], ["S", "2i", 0.3558, 0.3399, 0.4637]], "relaxed_in": "r²SCAN+rVV10", "before_relaxation": {"source": "a measured one from the Crystallography Open Database", "space_group": "P-1", "cell": {"a": 5.664, "b": 10.567, "c": 14.064, "alpha": 110.69, "beta": 95.05, "gamma": 93.26}, "sites": [["C", "2i", 0.0144, 0.105, 0.4025], ["C", "2i", 0.0629, 0.0009, 0.6846], ["C", "2i", 0.1672, 0.3926, 0.5614], ["C", "2i", 0.1928, 0.1856, 0.3792], ["C", "2i", 0.2165, 0.124, 0.2783], ["C", "2i", 0.2184, 0.2387, 0.79], ["C", "2i", 0.2313, 0.7365, 0.0035], ["C", "2i", 0.2379, 0.1174, 0.7097], ["C", "2i", 0.2579, 0.5318, 0.2256], ["C", "2i", 0.272, 0.1206, 0.1044], ["C", "2i", 0.2857, 0.7397, 0.8281], ["C", "2i", 0.3591, 0.1561, 0.2071], ["C", "2i", 0.3732, 0.7736, 0.9292], ["C", "2i", 0.3804, 0.3496, 0.8103], ["C", "2i", 0.4029, 0.1547, 0.0379], ["C", "2i", 0.4104, 0.7763, 0.3251], ["C", "2i", 0.4152, 0.7744, 0.7605], ["C", "2i", 0.4285, 0.112, 0.6533], ["C", "2i", 0.4307, 0.655, 0.2471], ["H", "2i", 0.0074, 0.3932, 0.5325], ["H", "2i", 0.0395, 0.8781, 0.534], ["H", "2i", 0.0644, 0.735, 0.9835], ["H", "2i", 0.0947, 0.2446, 0.8302], ["H", "2i", 0.0981, 0.5557, 0.2181], ["H", "2i", 0.1226, 0.0729, 0.0805], ["H", "2i", 0.1359, 0.6924, 0.8046], ["H", "2i", 0.1684, 0.3317, 0.5984], ["H", "2i", 0.2253, 0.4826, 0.6072], ["H", "2i", 0.2661, 0.6485, 0.003], ["H", "2i", 0.2734, 0.8027, 0.0712], ["H", "2i", 0.2776, 0.4995, 0.2813], ["H", "2i", 0.2844, 0.7826, 0.3643], ["H", "2i", 0.2879, 0.4617, 0.1636], ["H", "2i", 0.3408, 0.1295, 0.9697], ["H", "2i", 0.3509, 0.751, 0.6927], ["H", "2i", 0.3629, 0.4297, 0.8638], ["H", "2i", 0.4477, 0.0319, 0.6002], ["O", "2i", 0.0595, 0.008, 0.2379], ["S", "2i", 0.3542, 0.3374, 0.4611]]}}, "measured": ["Measured at 298 K: a = 5.664 Å, b = 10.567 Å, c = 14.064 Å, α = 110.69°, β = 95.05° and γ = 93.26° (Journal of Organic Chemistry, 2008; COD 4023373). The relaxed volume is 7.9% smaller. In the measured cell, the relaxed fractional coordinates put every atom but H within 0.17 Å of its measured place, and every H within 0.33 Å. A measured place of H is often rough, above all where it was found with X-rays, which hardly see H and put it too near the atom that it is bonded to."], "notes_on_the_results": {"notes": ["DFT reaches this structure both by itself and after a learned potential has taken the relaxation's first steps. No distortion of lower symmetry was looked for, except any that an order of spins or orbitals brings, so the crystal may be unstable against one.", "Its volume ends 8% smaller than in the measured structure from which it began. The calculation leaves out thermal and zero-point expansion.", "The strongest bonds, judged by their lengths, form separate C₁₉H₁₈OS groups, and the shortest contact between those is H–H at 2.11 Å. Between atoms other than H it is C–C at 3.18 Å.", "No moments survive from a start with parallel spins.", "The band gap is indirect, from the zone-boundary point k = (0, 0.5, −0.5) to a point near k = (−0.17, 0.22, 0.36). The least direct gap lies at a point near k = (0.14, 0.5, −0.33). Here k is in the reciprocal axes of the conventional cell."]}, "run_times": {"relaxation_and_ground_state": ["The learned potential PET-MAD, first guess at the structure, which DFT may not use (78 atoms): 39 s on 4 vCPUs (Intel Xeon).", "r²SCAN+rVV10 single point, 2 runs (78 atoms, 16 k-points, spin-polarised): 14 to 22 s each on 16 vCPUs.", "r²SCAN+rVV10 relaxation, 3 runs (78 atoms): from 26 s (12 k-points, 12 steps) to 33 s (16 k-points, 14 steps) on 16 vCPUs, summing to 89 s.", "r²SCAN+rVV10 single point with band energies, 2 runs (78 atoms, 16 k-points): 25 s (bands at 75 k-points) and 58 s (bands at 87 k-points) on 16 vCPUs.", "Together these used 58 vCPU-minutes."]}}